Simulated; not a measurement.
{"material": "amorphous Hf₆₅Si₃₀Zr₅ oxide", "family": "amorphous high-κ oxides", "design": {"base": "Hf", "second": "Zr", "second_percent": 5, "third": "Si", "third_percent": 30, "fourth": null, "fourth_percent": 0, "nitrogen": 0}, "nominal_atomic_percent": {"Hf": 21.67, "O": 66.67, "Si": 10.0, "Zr": 1.67}, "method": "One cell of this glass, which learned potentials quenched from the melt and DFT then relaxed. One cell's values scatter about the glass's. Springs kept the hot anions from pairing. So fast a quench leaves more disorder than a real glass has, and the composition may really crystallise or unmix. VASP then calculated the cells in r²SCAN+rVV10 at one k-point, without spin. A cell counts as relaxed if no force is over 0.15 eV/Å. A learned potential proposes how the ions follow a strain or a field, and directions in which it slides are pinned. That can leave one cell's modulus a fifth too high. The moduli are Voigt's averages, an upper bound. Neighbours are counted within 1.32 times the cation's usual distance to its three nearest anions, and their means are over the cations. The mean bond length averages each kind of bond's median. The formation energy is from the elements' crystals and molecules, whose runs had their own cutoff and k-meshes, with no correction. The electrons' responses are plain r²SCAN's. The spectrum is of independent electrons on a finer mesh, with the empty bands raised by HSE06's shift. Tauc's line is fitted where α is 30,000 to 200,000 per cm, and no gap is given where it ends well below the cells' lowest transitions. The index is at 633 nm, from ε∞ in a finite field, with that spectrum's dispersion.", "check_against_measurements": {"summary": "Against measurements on dense films and bulk glasses of oxides and oxynitrides, this method's mean error, and its root-mean-square error in a change, were: density 1% low and 5% (45 cases); Young's modulus 18% low and 21% (29 cases); index 1% high and 3% (34 cases); dielectric constant κ 3% low and 37% (76 cases); Tauc gap 13% low and 23% (31 cases, and 1 with no value). Over amorphous materials of all sorts, they were 1% high and 2% for 50 bond lengths, and 1% high and 13% for 53 coordination numbers. No formation energy or thermal conductivity was compared.", "properties": {"density": {"bar": "met", "least_change_taken_as_resolved": "12%"}, "Young's modulus": {"bar": "missed, with an error in a change of 21% (23% among films), against a bar of 11% and 64% for predicting no change", "least_change_taken_as_resolved": "26%"}, "refractive index": {"bar": "missed, with an error in a change of 4.1% among films, against a bar of 3.5% and 19% for predicting no change", "least_change_taken_as_resolved": "7%"}, "dielectric constant κ": {"bar": "missed, with an error in a change of 37% (45% among films), against a bar of 15% and 90% for predicting no change", "least_change_taken_as_resolved": "57%"}, "Tauc gap": {"bar": "missed, with an error in a change of 23%, against a bar of 9% and 39% for predicting no change", "least_change_taken_as_resolved": "26%"}, "mean bond length": {"bar": "missed, with an error in a change of 2.7% among films, against a bar of 2% and 22% for predicting no change", "least_change_taken_as_resolved": "4%"}, "mean coordination number": {"bar": "missed, with an error in a change of 13% (15% among films), against a bar of 10% and 69% for predicting no change", "least_change_taken_as_resolved": "17%"}}}, "atoms_in_the_cell": {"Hf": 22, "O": 68, "Si": 10, "Zr": 2}, "density_g_per_cm3": 6.984, "youngs_modulus_gpa": 99.004, "mean_coordination": 5.559, "mean_bond_length_angstrom": 1.999, "formation_energy_ev_per_atom": -3.48, "static_dielectric_constant": 12.788, "refractive_index": 1.91, "tauc_gap_ev": 5.682, "bulk_modulus_gpa": 89.331, "shear_modulus_gpa": 37.636, "electronic_dielectric_constant": 3.558, "hse06_gap_between_levels_at_gamma_ev": 5.544, "failures": [], "structure_from_the_learned_potential": {"cubic_cell_side_angstrom": 10.931, "positions_angstrom": {"Hf": [[9.141, 6.205, 2.578], [5.339, 1.199, 4.187], [10.351, 7.428, 6.432], [7.299, 8.421, 8.144], [9.877, 4.0, 0.157], [8.753, 0.257, 9.937], [6.366, 3.401, 10.774], [1.342, 5.832, 9.092], [0.232, 8.741, 3.407], [10.073, 4.057, 7.457], [7.259, 5.072, 5.856], [3.723, 4.474, 3.519], [0.738, 5.17, 4.842], [10.624, 0.985, 1.686], [6.376, 7.806, 4.549], [1.85, 5.686, 1.443], [2.025, 2.438, 6.256], [8.024, 1.599, 6.962], [10.646, 10.382, 6.983], [0.655, 1.593, 9.063], [3.65, 6.088, 6.41], [3.294, 7.728, 3.599]], "O": [[9.98, 4.584, 3.697], [4.725, 6.067, 4.554], [6.819, 7.109, 6.397], [0.494, 2.979, 1.389], [10.542, 10.69, 8.988], [2.294, 6.924, 10.75], [9.65, 8.105, 2.212], [0.793, 8.98, 0.785], [8.314, 9.131, 9.851], [9.603, 10.436, 0.693], [5.794, 7.85, 0.404], [7.677, 3.695, 4.405], [6.952, 6.821, 9.248], [3.814, 2.485, 7.127], [2.405, 9.308, 9.641], [5.37, 4.701, 6.78], [6.813, 0.596, 2.768], [9.731, 2.09, 8.053], [0.794, 8.675, 7.527], [3.42, 8.866, 1.16], [1.56, 0.623, 2.113], [1.632, 4.449, 10.635], [7.621, 9.294, 4.459], [3.102, 3.691, 1.535], [10.241, 10.571, 3.214], [9.274, 1.962, 3.012], [10.909, 7.28, 9.634], [6.039, 5.265, 0.344], [7.59, 0.231, 8.258], [3.676, 6.158, 2.302], [5.575, 10.359, 0.815], [2.191, 9.593, 3.759], [2.067, 1.825, 10.492], [5.361, 3.265, 9.104], [8.184, 3.701, 10.169], [1.197, 0.79, 7.21], [4.797, 0.015, 5.662], [7.551, 6.332, 3.907], [1.525, 7.348, 2.636], [7.101, 1.207, 5.242], [10.773, 9.159, 5.332], [3.331, 4.903, 8.152], [3.088, 9.802, 7.205], [10.132, 1.84, 10.635], [5.438, 2.229, 1.245], [9.072, 8.731, 7.227], [4.874, 3.056, 4.125], [5.205, 8.52, 2.902], [2.215, 6.856, 5.13], [8.469, 4.184, 1.835], [9.415, 0.581, 5.852], [2.749, 4.396, 5.476], [4.45, 8.317, 5.517], [0.196, 3.45, 5.749], [10.469, 6.895, 4.401], [2.23, 1.315, 4.602], [9.121, 5.722, 6.478], [7.354, 1.235, 0.125], [7.969, 3.616, 7.094], [4.04, 0.336, 2.957], [1.138, 3.256, 8.068], [0.624, 5.811, 7.069], [8.238, 6.767, 0.653], [10.669, 5.695, 1.207], [2.833, 7.249, 7.989], [10.399, 4.798, 9.297], [1.683, 4.662, 3.24], [5.615, 9.291, 7.647]], "Si": [[2.293, 8.766, 8.121], [2.187, 8.547, 0.127], [5.045, 8.925, 1.306], [4.482, 3.759, 7.859], [8.818, 3.5, 3.302], [6.237, 0.835, 1.243], [1.958, 3.043, 0.594], [4.53, 9.65, 6.521], [2.494, 0.26, 3.381], [6.764, 6.637, 10.849]], "Zr": [[9.842, 8.297, 0.084], [8.45, 0.098, 4.079]]}}, "structure_relaxed_by_dft": {"cubic_cell_side_angstrom": 10.921, "positions_angstrom": {"Hf": [[9.119, 6.202, 2.579], [5.347, 1.206, 4.182], [10.354, 7.426, 6.419], [7.293, 8.418, 8.132], [9.865, 3.998, 0.151], [8.743, 0.257, 9.92], [6.372, 3.385, 10.776], [1.367, 5.8, 9.076], [0.23, 8.732, 3.387], [10.057, 4.063, 7.455], [7.254, 5.074, 5.847], [3.716, 4.468, 3.525], [0.721, 5.166, 4.837], [10.63, 0.981, 1.67], [6.362, 7.797, 4.556], [1.832, 5.675, 1.452], [2.015, 2.447, 6.246], [8.025, 1.608, 6.944], [10.62, 10.369, 6.971], [0.655, 1.587, 9.045], [3.645, 6.086, 6.411], [3.289, 7.726, 3.596]], "O": [[9.968, 4.575, 3.684], [4.719, 6.077, 4.565], [6.814, 7.102, 6.406], [0.492, 2.986, 1.391], [10.527, 10.679, 8.981], [2.284, 6.916, 10.749], [9.629, 8.099, 2.209], [0.786, 8.978, 0.82], [8.305, 9.126, 9.834], [9.588, 10.426, 0.682], [5.781, 7.836, 0.399], [7.672, 3.681, 4.399], [6.943, 6.811, 9.23], [3.798, 2.484, 7.13], [2.386, 9.302, 9.644], [5.357, 4.695, 6.78], [6.821, 0.585, 2.762], [9.723, 2.086, 8.047], [0.794, 8.675, 7.506], [3.412, 8.847, 1.175], [1.583, 0.638, 2.098], [1.651, 4.434, 10.634], [7.618, 9.282, 4.468], [3.1, 3.659, 1.564], [10.25, 10.57, 3.194], [9.269, 1.956, 2.983], [10.909, 7.276, 9.62], [6.037, 5.248, 0.346], [7.603, 0.221, 8.227], [3.663, 6.145, 2.309], [5.572, 10.343, 0.808], [2.184, 9.589, 3.747], [2.064, 1.813, 10.478], [5.361, 3.258, 9.107], [8.18, 3.69, 10.136], [1.185, 0.796, 7.191], [4.781, 0.04, 5.658], [7.534, 6.318, 3.914], [1.519, 7.332, 2.636], [7.099, 1.195, 5.233], [10.751, 9.16, 5.316], [3.322, 4.901, 8.164], [3.085, 9.81, 7.217], [10.128, 1.846, 10.615], [5.426, 2.224, 1.265], [9.071, 8.719, 7.221], [4.878, 3.065, 4.155], [5.208, 8.502, 2.903], [2.209, 6.852, 5.123], [8.451, 4.182, 1.822], [9.417, 0.599, 5.835], [2.73, 4.394, 5.483], [4.444, 8.327, 5.513], [0.184, 3.438, 5.749], [10.46, 6.89, 4.382], [2.245, 1.325, 4.587], [9.126, 5.72, 6.449], [7.345, 1.243, 0.126], [7.964, 3.624, 7.081], [4.062, 0.312, 2.954], [1.139, 3.267, 8.068], [0.628, 5.801, 7.061], [8.224, 6.759, 0.651], [10.647, 5.699, 1.204], [2.829, 7.245, 7.984], [10.405, 4.794, 9.294], [1.679, 4.659, 3.245], [5.619, 9.302, 7.637]], "Si": [[2.286, 8.763, 8.12], [2.174, 8.537, 0.14], [5.039, 8.911, 1.309], [4.477, 3.755, 7.865], [8.807, 3.49, 3.286], [6.227, 0.83, 1.245], [1.967, 3.024, 0.603], [4.52, 9.662, 6.52], [2.511, 0.26, 3.368], [6.751, 6.625, 10.833]], "Zr": [[9.833, 8.283, 0.078], [8.458, 0.092, 4.067]]}}, "run_times": ["melt and quench on the learned potential PET-MAD-S 1.6 (with VASP's single points, to correct its pressure), 6 runs (99 to 102 atoms): 4,678 to 14,401 s each on 4 vCPUs (AMD EPYC, Intel Xeon).", "r²SCAN+rVV10 relaxation in VASP, 6 runs (99 to 102 atoms): 303 to 922 s each on 16 vCPUs (AMD EPYC).", "r²SCAN response to a field in VASP, 4 runs (99 to 102 atoms): 1,074 to 2,353 s each on 16 vCPUs (AMD EPYC, Intel Xeon).", "r²SCAN+rVV10 force constants in VASP, 4 runs (99 to 102 atoms): 677 to 949 s each on 16 vCPUs (AMD EPYC, Intel Xeon).", "r²SCAN+rVV10 elastic constants in VASP, 6 runs (99 to 102 atoms): 708 to 2,292 s each on 16 vCPUs (AMD EPYC, Intel Xeon).", "HSE06 levels in VASP, 4 runs (99 to 102 atoms): 202 to 270 s each on 16 vCPUs (AMD EPYC).", "r²SCAN optical spectrum in VASP, 4 runs (99 to 102 atoms): 553 to 945 s each on 16 vCPUs (AMD EPYC, Intel Xeon)."]}